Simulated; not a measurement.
{"formula": "BaSr3Zn8", "space_group": "P3m1", "property": "Bader charges", "method": {"name": "r²SCAN, with Bader's analysis of the density", "program": "our DFT code", "known_error": "In our tests on over 100 crystals, our DFT code's and VASP's mean charges of an element differed by 0.01 e in the median, and by about 0.3 e at most, in perchlorates, where our DFT code's match a calculation with all the electrons."}, "notes": ["A Bader charge is not an oxidation state: in a salt it's usually smaller, and in an alloy it also counts how the atoms share the space.", "Our own script averages the atoms' charges, and gives any maximum of the density on a bond between two like atoms of a non-metal or metalloid to those atoms.", "Electrons between the atoms, as in an electride, count as an atom's unless the density has a maximum there."], "structure": {"cell": {"a": 5.963, "c": 8.94}, "sites": [["Ba", "1a", 0, 0, 0], ["Sr", "1a", 0, 0, 0.4024], ["Sr", "1b", "1/3", "2/3", 0.5015], ["Sr", "1b", "1/3", "2/3", 0.9019], ["Zn", "1c", "2/3", "1/3", 0.4476], ["Zn", "1c", "2/3", "1/3", 0.9507], ["Zn", "3d", 0.5166, 0.4834, 0.2029], ["Zn", "3d", 0.8152, 0.1848, 0.697]], "relaxed_in": "r²SCAN", "starting_structure": "a calculated one from the Alexandria database"}, "values": {"mean_charges_e": {"Ba": 0.99, "Sr": 1.24, "Zn": -0.59}, "mean_basin_volumes_Å3": {"Ba": 27.1, "Sr": 20.5, "Zn": 23.3}}, "ground_state": {"method": "r²SCAN", "program": "our DFT code", "energy_above_hull_meV_per_atom": 56, "magnetic_order": "none"}, "run_times": {"this_property": ["Our DFT code, r²SCAN single point with Bader charges (12 atoms, 450 k-points): 42 s on 16 vCPUs (Intel Xeon)."]}}